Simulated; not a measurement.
{"material": "amorphous AlN", "defect": "interstitial C", "method": "These results are calculated by density functional theory, in the hybrid HSE06 unless a key names another functional. The film is modelled by 6 periodic cells, with no surface, which were chosen from 12 for a low energy and a wide gap. First the learned potential PET-MAD-S 1.6 quenched them from the melt at about 100 K/ps, with springs to keep hot anions from pairing. r²SCAN then aged each by keeping whichever of over 100 local disturbances lowered it, and r²SCAN+rVV10 relaxed it to zero stress. Plain r²SCAN then relaxed its atoms once more. Each site is a random hollow of a cell. The film only relaxes about the defect, and isn't melted or annealed with it, so an impurity that was there during growth may be bonded otherwise. The search can move the defect by a bond or more, and to another place at each charge. Our plane-wave PAW DFT code relaxed each charge at fixed volume and spin, first in r²SCAN (500 eV) from distorted starts and from the neighbouring charges' structures, and then in HSE06 (450 eV) from the best of those, at the k-point (¼, ¼, ¼), with Γ too for the band edges. Spin–orbit coupling and zero-point motion are left out. Charged cells have Kumagai and Oba's correction, and vertical levels that of Gake et al., both in our own code, with the film's dielectric constants from perturbation theory in r²SCAN, at Γ in one to three of its cells. A carrier that is trapped away from the defect gets a point charge of its own, even in a neutral cell. Where such a neutral has one pair and no spin, the defect's point charge is shifted by the dipole of the ions' moves. With a distant carrier the correction is rough, and can be off by more than the error stated below.", "known_error": "In our tests, mostly on vacancies, H and main-group guests in oxides and nitrides, a site's thermodynamic level in HSE06 moved by 0.05 eV in VASP at the same structures (root mean square), by 0.2 in a cell four times as large, and by 0.2 with 60% more starts, which moved a mean of six sites by 0.1. Most hardly moved, and a few by 1 eV or more. Those starts moved HSE06's vertical levels by 0.4 eV, and formation energies in both HSE06 and r²SCAN by 0.2, apart from two sites in Si₃N₄. Where we compared them, HSE06's gaps of such cells lay from about 1.5 eV under measured ones (SiO₂ and AlN) to about 1 over (Nb₂O₅), so whether a level near an edge is in a real film's gap isn't settled.", "check_against_measurements": "We found no measured level of an identified defect in an amorphous nitride. In HSE06, eleven vertical levels in amorphous oxides were 0.9 eV from measured absorption, photoemission and detrapping energies (root mean square), which misses our bar of 0.6, though an absorption also has the attraction that these leave out. The error in a change was 1.2 eV, against 2.1 for predicting none. HSE06's thermodynamic levels in two silicate glasses failed against redox potentials in melts: under 80% of pairs were in order, and changes were worse than predicting none. A melt compensates each charge and these cells don't, and the errors follow the defect's charge, by about 1 eV for each unit.", "definitions": "A level is the Fermi level at which two relaxed charges are equal in energy, whatever barrier lies between them. A vertical level keeps the atoms of its first charge, and has no attraction between electron and hole. Each method's edges are its own highest filled and lowest empty levels of the same cell with nothing added. They can be tail states, and they and the film's own traps can lie on the miscoordinated atoms that a fast quench leaves. U is the level at which a charge gains an electron less that at which it loses one. It is given only at sites where every carrier is on or beside the defect, and the spin on the C changes in both steps with no bond between anions made or broken, so its mean needn't be the difference of the mean levels. A carrier counts as spread if under about half of it lies in a sphere of 15 atoms' volume. So small a cell can't hold a shallow, hydrogen-like state. A state with no unpaired electron is spin-restricted. Each method has its own state of each charge, which is the lowest that it found before any correction, except that one with a spread carrier has to be 0.7 eV lower to count, and one with a carrier trapped elsewhere 0.5 eV. Charges that weren't tried can be lower, as the film itself can trap further carriers. A bond is any contact within 0.45 Å of the covalent radii's sum that no third atom bridges at over 80°. But two cations, or two anions, that have two N or O neighbours in common count as bonded only if they share a filled orbital near the gap. Formation energies have the Fermi level at the method's own valence edge, and exchange atoms with graphite. They leave out what the glass itself gained, where undoing the defect shows a gain. If the C held all the change, its formal valence would be the charge. An atom's spin or share is that in its Voronoi cell. Where a state lists contacts between the film's cations, two that have an N or O neighbour in common appear only if they share a filled orbital near the gap. A real bond can be missing from that list.", "charges_tried": ["+3", "+2", "+1", "0", "−1", "−2", "−3"], "charges_left_out_as_too_large_for_the_cell": ["+4", "−4"], "site": "5 of 6", "place_angstrom": [5.48, 0.04, 3.04], "the_host_cells_atoms_by_number_of_bonds_in_r2scan": {"Al": {"3": 2, "4": 50, "5": 2}, "N": {"3": 3, "4": 48, "5": 3}}, "structure_before_relaxing_made_from_the_r2scan_host": {"lattice_angstrom": [[10.479, -0.015, 0.032], [-0.015, 10.631, 0.062], [0.032, 0.062, 10.522]], "positions_angstrom": {"Al1": [3.15, 1.69, 5.89], "Al2": [1.75, 6.84, 5.74], "Al3": [10.29, 4.78, 3.6], "Al4": [6.52, 10.63, 10.24], "Al5": [8.08, 7.09, 2.48], "Al6": [2.25, 2.77, 8.8], "Al7": [0.48, 4.71, 6.62], "Al8": [5.97, 8.87, 3.47], "Al9": [9.98, 8.97, 7.02], "Al10": [8.47, 1.55, 9.95], "Al11": [3.83, 9.45, 5.52], "Al12": [2.97, 8.74, 2.9], "Al13": [4.85, 1.46, 7.86], "Al14": [4.55, 6.6, 1.9], "Al15": [8.0, 0.51, 7.07], "Al16": [7.97, 5.59, 5.41], "Al17": [8.32, 9.63, 1.28], "Al18": [0.63, 9.84, 2.33], "Al19": [9.01, 6.24, 8.34], "Al20": [2.17, 10.35, 8.19], "Al21": [5.87, 0.84, 5.16], "Al22": [10.29, 8.22, 10.36], "Al23": [2.81, 4.69, 3.76], "Al24": [1.4, 5.69, 9.27], "Al25": [7.61, 2.98, 6.95], "Al26": [4.69, 9.55, 8.3], "Al27": [9.5, 5.53, 0.59], "Al28": [3.67, 4.59, 6.86], "Al29": [9.61, 3.19, 1.52], "Al30": [6.46, 1.45, 2.33], "Al31": [1.29, 6.65, 1.68], "Al32": [5.45, 3.51, 4.5], "Al33": [6.77, 8.62, 6.18], "Al34": [7.8, 8.93, 8.92], "Al35": [0.27, 1.67, 6.6], "Al36": [8.44, 10.18, 4.32], "Al37": [1.11, 10.14, 5.19], "Al38": [10.3, 7.6, 4.13], "Al39": [8.29, 2.49, 4.54], "Al40": [2.15, 4.25, 1.29], "Al41": [4.29, 5.2, 9.83], "Al42": [3.2, 1.28, 3.08], "Al43": [3.3, 7.14, 7.7], "Al44": [6.4, 7.1, 0.09], "Al45": [0.46, 1.57, 3.57], "Al46": [6.67, 4.56, 1.71], "Al47": [0.76, 0.87, 0.32], "Al48": [4.6, 3.0, 1.59], "Al49": [9.87, 3.48, 9.01], "Al50": [4.78, 6.69, 4.98], "Al51": [6.12, 6.61, 7.74], "Al52": [3.08, 8.1, 10.41], "Al53": [7.17, 4.3, 9.81], "Al54": [3.65, 0.27, 0.32], "N55": [0.52, 8.19, 5.66], "N56": [8.35, 9.56, 6.15], "N57": [5.46, 4.02, 0.19], "N58": [6.38, 1.46, 6.85], "N59": [1.44, 0.96, 2.08], "N60": [7.03, 8.83, 0.12], "N61": [2.55, 4.32, 9.96], "N62": [4.51, 6.86, 0.05], "N63": [4.45, 1.88, 4.63], "N64": [1.21, 5.18, 4.79], "N65": [0.7, 3.12, 7.72], "N66": [4.61, 1.12, 1.71], "N67": [10.1, 2.3, 10.51], "N68": [3.46, 7.63, 5.92], "N69": [1.12, 8.05, 2.85], "N70": [10.17, 9.85, 0.72], "N71": [7.52, 0.82, 0.94], "N72": [9.23, 7.23, 1.07], "N73": [8.23, 4.23, 0.87], "N74": [10.2, 10.42, 3.93], "N75": [2.76, 10.07, 4.18], "N76": [8.03, 3.07, 8.78], "N77": [2.99, 3.21, 2.56], "N78": [7.16, 3.85, 5.32], "N79": [7.3, 1.01, 3.95], "N80": [6.04, 3.28, 2.76], "N81": [4.96, 0.36, 9.4], "N82": [1.91, 5.82, 7.39], "N83": [6.17, 8.52, 7.93], "N84": [3.09, 8.7, 8.66], "N85": [1.46, 1.66, 5.15], "N86": [6.47, 6.35, 1.88], "N87": [8.98, 1.88, 6.21], "N88": [9.02, 6.21, 3.88], "N89": [6.53, 6.78, 5.82], "N90": [3.71, 0.08, 6.93], "N91": [3.1, 9.31, 1.16], "N92": [3.58, 2.82, 7.44], "N93": [2.9, 5.79, 2.19], "N94": [2.22, 0.99, 9.6], "N95": [9.24, 5.37, 6.74], "N96": [5.63, 9.62, 5.1], "N97": [1.43, 7.2, 10.4], "N98": [7.24, 6.08, 9.14], "N99": [9.44, 8.08, 8.59], "N100": [7.76, 8.91, 3.01], "N101": [4.2, 4.88, 5.02], "N102": [8.02, 0.14, 8.86], "N103": [0.66, 10.47, 7.12], "N104": [4.56, 7.74, 3.34], "N105": [0.38, 4.84, 1.72], "N106": [4.53, 5.74, 8.02], "N107": [10.12, 5.24, 9.42], "N108": [9.69, 2.97, 3.39], "C109": [5.48, 0.04, 3.04]}}, "gap_in_hse06_ev": 3.39, "gap_in_r2scan_ev": 2.66, "levels": [{"charges": "+3/+2", "above_valence_edge_in_hse06_ev": null, "below_conduction_edge_in_hse06_ev": null, "notes_on_hse06": ["Here there is no value, as our model of point charges can't reliably place the carriers of charge +3."]}, {"charges": "+2/+1", "above_valence_edge_in_hse06_ev": 1.81, "below_conduction_edge_in_hse06_ev": 1.58, "above_valence_edge_in_r2scan_ev": 1.17}, {"charges": "+1/0", "above_valence_edge_in_hse06_ev": 1.63, "below_conduction_edge_in_hse06_ev": 1.76, "above_valence_edge_in_r2scan_ev": 1.07}, {"charges": "0/−1", "above_valence_edge_in_hse06_ev": 2.47, "below_conduction_edge_in_hse06_ev": 0.92, "above_valence_edge_in_r2scan_ev": 1.71}, {"charges": "−1/−2", "above_valence_edge_in_hse06_ev": 2.47, "below_conduction_edge_in_hse06_ev": 0.92, "above_valence_edge_in_r2scan_ev": 1.99}, {"charges": "−2/−3", "above_valence_edge_in_hse06_ev": 3.69, "below_conduction_edge_in_hse06_ev": -0.3, "above_valence_edge_in_r2scan_ev": 3.04, "notes_on_hse06": ["Here it lies above the conduction edge, so charge −3 is at best metastable.", "Here a carrier lies mainly on the film's atoms beyond the defect's first neighbours at charge −3, in a trap that the film has anyway or that the defect made."]}, {"charges": "+2/0", "above_valence_edge_in_hse06_ev": 1.72, "below_conduction_edge_in_hse06_ev": 1.67, "above_valence_edge_in_r2scan_ev": 1.12}], "vertical_levels": [{"from_charge": "+2", "to_charge": "+1", "above_valence_edge_in_hse06_ev": 3.1, "below_conduction_edge_in_hse06_ev": 0.29}, {"from_charge": "+1", "to_charge": "+2", "above_valence_edge_in_hse06_ev": 0.5, "below_conduction_edge_in_hse06_ev": 2.89}, {"from_charge": "+1", "to_charge": "0", "above_valence_edge_in_hse06_ev": 3.38, "below_conduction_edge_in_hse06_ev": 0.01}, {"from_charge": "0", "to_charge": "+1", "above_valence_edge_in_hse06_ev": 0.32, "below_conduction_edge_in_hse06_ev": 3.07}, {"from_charge": "−1", "to_charge": "−2", "above_valence_edge_in_hse06_ev": 3.42, "below_conduction_edge_in_hse06_ev": -0.03, "notes_on_hse06": ["Here it lies within the conduction band."]}, {"from_charge": "−2", "to_charge": "−1", "above_valence_edge_in_hse06_ev": 1.57, "below_conduction_edge_in_hse06_ev": 1.82}], "u_by_charge_in_hse06_ev": {"+1": -0.18, "0": 0.85, "−1": 0.0}, "states_in_hse06": [{"charge": "+3", "unpaired_electrons": 1, "carriers": "some trapped elsewhere in the film", "lowest_of_the_charges_tried_at_fermi_levels": "unknown, as one charge has no reliable energy", "bonds_of_the_added_C": "N at 1.36, N at 1.39, Al at 2.14 Å", "atoms_with_most_spin": [{"atom": "N95", "spin": 0.84, "from_the_added_atom_angstrom": 8.2, "bonds": "Al at 1.93, Al at 1.94, Al at 1.94 Å"}], "other_minima": [{"uncorrected_energy_over_this_in_hse06_ev": 0.72, "unpaired_electrons": 1, "carriers": "on or beside the defect"}], "unpaired_electrons_tried_in_either_method": [1], "starts": {"HSE06": 3, "r²SCAN": 25}, "largest_force_ev_per_angstrom": 0.011, "relaxed_positions_of_atoms_that_moved_over_0.15_angstrom": {"Al3": [10.23, 4.65, 3.45], "Al4": [6.64, 10.77, 10.3], "Al5": [8.02, 7.01, 2.6], "Al8": [5.82, 9.03, 3.31], "Al10": [8.51, 1.61, 9.71], "Al12": [2.96, 8.66, 3.1], "Al17": [8.45, 9.11, 1.27], "Al29": [8.98, 2.67, 1.41], "Al31": [1.45, 6.62, 1.7], "Al37": [1.05, 9.95, 5.16], "Al38": [10.49, 7.21, 4.16], "Al42": [2.9, 1.34, 3.39], "Al52": [3.23, 8.14, 10.46], "Al54": [3.59, 0.46, 0.06], "N64": [1.14, 5.31, 4.73], "N66": [4.74, 0.86, 1.66], "N71": [7.58, 1.29, 0.85], "N76": [8.08, 3.19, 8.67], "N85": [1.53, 1.83, 5.0], "N91": [3.59, 9.52, 1.26], "N93": [3.0, 5.68, 2.18], "N97": [1.55, 7.29, 10.45], "N105": [0.46, 5.02, 1.76], "N108": [9.58, 2.87, 3.23], "C109": [4.63, -0.48, 1.88]}}, {"charge": "+2", "unpaired_electrons": 0, "carriers": "on or beside the defect", "lowest_of_the_charges_tried_at_fermi_levels": "unknown, as one charge has no reliable energy", "formation_energy_in_r2scan_ev": -0.26, "correction_included_in_hse06_ev": 0.87, "bonds_of_the_added_C": "N at 1.36, N at 1.38, Al at 2.14 Å", "unpaired_electrons_tried_in_either_method": [0, 2], "starts": {"HSE06": 1, "r²SCAN": 32}, "largest_force_ev_per_angstrom": 0.021, "relaxed_positions_of_atoms_that_moved_over_0.15_angstrom": {"Al3": [10.22, 4.64, 3.45], "Al4": [6.65, 10.75, 10.3], "Al5": [8.02, 7.0, 2.61], "Al8": [5.82, 9.03, 3.31], "Al10": [8.52, 1.59, 9.72], "Al12": [2.96, 8.65, 3.11], "Al17": [8.45, 9.09, 1.27], "Al29": [8.99, 2.67, 1.41], "Al31": [1.44, 6.61, 1.7], "Al37": [1.05, 9.94, 5.16], "Al38": [10.51, 7.17, 4.18], "Al42": [2.89, 1.34, 3.4], "Al52": [3.23, 8.14, 10.46], "Al54": [3.6, 0.45, 0.06], "N64": [1.14, 5.33, 4.72], "N66": [4.74, 0.85, 1.66], "N71": [7.59, 1.27, 0.86], "N85": [1.54, 1.82, 4.99], "N91": [3.6, 9.51, 1.26], "N93": [3.0, 5.68, 2.17], "N97": [1.55, 7.28, 10.45], "N105": [0.46, 5.01, 1.76], "N108": [9.58, 2.86, 3.23], "C109": [4.63, -0.49, 1.88]}}, {"charge": "+1", "unpaired_electrons": 1, "carriers": "on or beside the defect", "lowest_of_the_charges_tried_at_fermi_levels": "unknown, as one charge has no reliable energy", "formation_energy_in_r2scan_ev": 0.91, "correction_included_in_hse06_ev": 0.26, "bonds_of_the_added_C": "N at 1.48, N at 1.49, Al at 2.07 Å", "atoms_with_most_spin": [{"atom": "C109", "spin": 0.59}], "unpaired_electrons_tried_in_either_method": [1], "starts": {"HSE06": 1, "r²SCAN": 27}, "largest_force_ev_per_angstrom": 0.021, "relaxed_positions_of_atoms_that_moved_over_0.15_angstrom": {"Al8": [5.82, 9.07, 3.26], "Al42": [3.08, 1.28, 3.19], "Al54": [3.55, 0.42, 0.11], "N66": [4.52, 0.95, 1.75], "N91": [3.53, 9.45, 1.24], "C109": [4.73, -0.51, 1.79]}}, {"charge": "0", "unpaired_electrons": 0, "carriers": "on or beside the defect", "lowest_of_the_charges_tried_at_fermi_levels": "unknown, as one charge has no reliable energy", "formation_energy_in_r2scan_ev": 1.98, "bonds_of_the_added_C": "N at 1.57, N at 1.60, Al at 1.99, Al at 2.09 Å", "other_minima": [{"uncorrected_energy_over_this_in_hse06_ev": 0.74, "unpaired_electrons": 2}], "unpaired_electrons_tried_in_either_method": [0, 2], "starts": {"HSE06": 2, "r²SCAN": 37}, "largest_force_ev_per_angstrom": 0.032, "relaxed_positions_of_atoms_that_moved_over_0.15_angstrom": {"Al4": [6.14, 10.41, 10.73], "Al8": [5.8, 9.09, 3.24], "Al10": [8.35, 1.48, 9.89], "Al54": [3.52, 0.42, 0.16], "N66": [4.47, 1.0, 1.79], "N91": [3.46, 9.42, 1.24], "N102": [8.33, 0.12, 8.72], "C109": [4.84, -0.52, 1.64]}}, {"charge": "−1", "unpaired_electrons": 1, "carriers": "on or beside the defect", "lowest_of_the_charges_tried_at_fermi_levels": "unknown, as one charge has no reliable energy", "formation_energy_in_r2scan_ev": 3.69, "correction_included_in_hse06_ev": 0.09, "bonds_of_the_added_C": "N at 1.45, Al at 1.99, Al at 2.02, Al at 2.04 Å", "atoms_with_most_spin": [{"atom": "C109", "spin": 0.52}, {"atom": "N66", "spin": 0.15, "from_the_added_atom_angstrom": 1.5, "bonds": "C at 1.45, Al at 1.91, Al at 1.92, Al at 1.94 Å"}], "unpaired_electrons_tried_in_either_method": [1, 3], "starts": {"HSE06": 1, "r²SCAN": 34}, "largest_force_ev_per_angstrom": 0.015, "relaxed_positions_of_atoms_that_moved_over_0.15_angstrom": {"Al3": [10.24, 4.67, 3.45], "Al4": [6.34, 10.64, 10.79], "Al5": [8.0, 7.01, 2.59], "Al8": [5.84, 9.22, 3.29], "Al10": [8.42, 1.52, 9.74], "Al17": [8.51, 9.09, 1.27], "Al29": [8.99, 2.67, 1.4], "Al30": [6.63, 1.45, 2.46], "Al37": [1.06, 9.94, 5.13], "Al38": [10.44, 7.25, 4.17], "Al42": [3.01, 1.33, 3.21], "Al54": [3.48, 0.25, 0.24], "N64": [1.13, 5.31, 4.72], "N66": [4.3, 1.06, 1.78], "N71": [7.62, 1.28, 0.92], "N85": [1.52, 1.86, 5.04], "N91": [2.95, 9.31, 1.15], "N102": [8.27, 0.12, 8.7], "N105": [0.46, 5.03, 1.75], "N108": [9.59, 2.89, 3.25], "C109": [5.29, 0.02, 1.9]}}, {"charge": "−2", "unpaired_electrons": 0, "carriers": "on or beside the defect", "lowest_of_the_charges_tried_at_fermi_levels": "unknown, as one charge has no reliable energy", "formation_energy_in_r2scan_ev": 5.68, "correction_included_in_hse06_ev": 0.56, "bonds_of_the_added_C": "N at 1.54, Al at 1.93, Al at 1.94, Al at 1.94 Å", "unpaired_electrons_tried_in_either_method": [0, 2], "starts": {"HSE06": 2, "r²SCAN": 33}, "largest_force_ev_per_angstrom": 0.046, "relaxed_positions_of_atoms_that_moved_over_0.15_angstrom": {"Al3": [10.24, 4.68, 3.45], "Al4": [6.3, 10.63, 10.88], "Al8": [5.8, 9.25, 3.24], "Al10": [8.43, 1.5, 9.73], "Al15": [8.07, 0.51, 6.93], "Al17": [8.51, 9.12, 1.27], "Al29": [9.0, 2.66, 1.39], "Al30": [6.65, 1.38, 2.46], "Al37": [1.06, 9.95, 5.12], "Al38": [10.41, 7.29, 4.16], "Al42": [3.0, 1.33, 3.16], "Al54": [3.47, 0.24, 0.27], "N66": [4.21, 1.09, 1.72], "N71": [7.68, 1.27, 0.91], "N79": [7.44, 0.99, 4.07], "N85": [1.51, 1.84, 5.04], "N91": [2.8, 9.32, 1.16], "N102": [8.36, 0.12, 8.65], "N105": [0.46, 5.03, 1.75], "N108": [9.59, 2.91, 3.25], "C109": [5.34, 0.06, 1.98]}}, {"charge": "−3", "unpaired_electrons": 1, "carriers": "some trapped elsewhere in the film", "lowest_of_the_charges_tried_at_fermi_levels": "unknown, as one charge has no reliable energy", "formation_energy_in_r2scan_ev": 8.73, "correction_included_in_hse06_ev": 0.99, "bonds_of_the_added_C": "N at 1.54, Al at 1.93, Al at 1.94, Al at 1.94 Å", "atoms_with_most_spin": [{"atom": "Al28", "spin": 0.35, "from_the_added_atom_angstrom": 6.6, "bonds": "N at 1.85, N at 1.87, N at 1.96 Å"}, {"atom": "Al25", "spin": 0.15, "from_the_added_atom_angstrom": 6.2, "bonds": "N at 1.87, N at 1.93, N at 1.95, N at 2.00 Å"}], "other_minima": [{"uncorrected_energy_over_this_in_hse06_ev": 0.65, "unpaired_electrons": 1, "carriers": "on or beside the defect"}], "unpaired_electrons_tried_in_either_method": [1], "starts": {"HSE06": 3, "r²SCAN": 34}, "largest_force_ev_per_angstrom": 0.01, "relaxed_positions_of_atoms_that_moved_over_0.15_angstrom": {"Al4": [6.32, 10.62, 10.87], "Al5": [7.99, 7.02, 2.59], "Al8": [5.8, 9.25, 3.24], "Al10": [8.45, 1.51, 9.74], "Al17": [8.52, 9.13, 1.28], "Al18": [0.77, 9.81, 2.23], "Al28": [4.44, 4.36, 6.88], "Al29": [9.01, 2.67, 1.4], "Al30": [6.67, 1.38, 2.45], "Al42": [3.03, 1.32, 3.15], "Al54": [3.48, 0.24, 0.26], "N66": [4.23, 1.08, 1.71], "N71": [7.71, 1.25, 0.92], "N79": [7.44, 1.01, 4.07], "N82": [1.67, 6.08, 7.48], "N91": [2.8, 9.33, 1.15], "N102": [8.34, 0.12, 8.67], "N105": [0.46, 5.04, 1.78], "N108": [9.63, 2.92, 3.25], "C109": [5.35, 0.06, 1.97]}}]}